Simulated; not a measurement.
{"formula": "Ag2CdGeTeSe3", "space_group": "Cm", "property": "infrared spectrum", "method": {"name": "r²SCAN+rVV10, from the harmonic vibrations at Γ and the Born charges, with the response to a field in r²SCAN", "program": "dft", "known_error": "In our tests of r²SCAN on 200 measured infrared and Raman lines of 41 crystals, half of the frequencies were within 1.6% and nine in ten within 7%, soft ones worst, but no intensity was compared with a measurement."}, "notes": ["By symmetry, the optical modes are 12A′ + 9A″, seen in both Raman and infrared spectra.", "Only a few kinds of bond are examined in naming a mode's motion, so it may also stretch others.", "The lines are at their harmonic, transverse frequencies. Stability away from Γ wasn't calculated. Intensities are areas, averaged over directions and for a mole of the formula as it's written. A relative one has the largest as 100. Brackets give the direction of the field that is absorbed. Only the main shares of the kinetic energy are given.", "The values leave out spin–orbit coupling.", "The remaining notes are on the crystal's structure and ground state.", "r²SCAN+rVV10 puts Cu's and Ag's filled d levels too high, so such a compound's gap is typically 0.6 to 1.1 eV too narrow, and can close."], "caution": "Some of these results are doubtful; see the notes after them.", "structure": {"cell": {"a": 8.529, "b": 8.358, "c": 7.38, "beta": 124.12}, "sites": [["Ag", "4b", 0, 0.2287, 0], ["Cd", "2a", 0.4705, 0, 0.4801], ["Ge", "2a", 0.9653, 0, 0.4816], ["Te", "2a", 0.3313, 0, 0.7476], ["Se", "2a", 0.8499, 0, 0.7087], ["Se", "4b", 0.3644, 0.2721, 0.2451]], "relaxed_in": "r²SCAN+rVV10", "starting_structure": "a calculated one from the Open Quantum Materials Database"}, "values": {"infrared_active_lines": 21, "strongest_line_cm-1": null}, "ground_state": {"method": "r²SCAN+rVV10", "program": "dft", "energy_above_hull_meV_per_atom": 40, "magnetic_order": "none"}, "notes_on_the_results": {"notes": ["In r²SCAN+rVV10 the least direct gap is only 0.18 eV, under our limit of 0.3 eV, below which the response to a field may not be converged. So the spectrum's numbers are only as calculated, and none but the number of lines counts as a value.", "The second strongest line, at 267 cm⁻¹, is 93% as strong as the strongest, so a small error could make them change places.", "The Born charges, as means over directions and each element's atoms, are 1.22 for Ag, 2.42 for Cd, 2.67 for Ge, −1.43 for Te and −2.03 for Se. A line's dipole needn't follow from the mean Born charges, since their principal values run from 1.69 to 2.80 for Cd, from −2.22 to −0.69 for Te and from −3.12 to −1.20 for Se.", "The lowest frequency is too near zero to tell whether the crystal would distort, since for such a vibration a real one under 20 cm⁻¹ can't be told from an imaginary one.", "The highest longitudinal wave lies at 276 cm⁻¹."]}, "run_times": {"this_property": ["r²SCAN+rVV10 finite-difference Γ-point phonons with their ground state (8 atoms, 180 k-points): 3.7 min on 16 vCPUs (AMD EPYC).", "r²SCAN DFPT permittivity and Born charges with their ground state (8 atoms, 180 k-points, further k-points of its own for the field's response): 2.2 min on 16 vCPUs (AMD EPYC).", "Together these used 94 vCPU-minutes."]}}